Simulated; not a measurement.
{"formula": "Rb2BaThSe4", "space_group": "P2/m", "property": "spin–orbit splittings at the band edges", "method": {"name": "r²SCAN with spin–orbit coupling", "program": "dft", "known_error": "In our tests on 11 semiconductors with no atom heavier than tellurium, r²SCAN's split-off energies were typically 5% under the measured ones (in Carrier and Wei, arXiv:cond-mat/0403409), while its gaps are usually too narrow, and its spin splittings have had only one test against measurement (Sakano et al., arXiv:1205.3005)."}, "notes": ["The bands, and so the gap, were made self-consistent with spin–orbit coupling, with no atom moved.", "The crystal has an inversion, which with time reversal keeps every level twofold, so no band's spins are split.", "The remaining notes are on the crystal's structure and ground state.", "The gap in r²SCAN+rVV10 is typically 20 to 30% too narrow, by our tests."], "caution": "Some of these results are doubtful; see the notes after them.", "structure": {"cell": {"a": 7.958, "b": 4.493, "c": 8.274, "beta": 108.1}, "sites": [["Rb", "1a", 0, 0, 0], ["Rb", "1e", 0.5, 0.5, 0], ["Ba", "1f", 0, 0.5, 0.5], ["Th", "1g", 0.5, 0, 0.5], ["Se", "2m", 0.2697, 0, 0.7091], ["Se", "2n", 0.2892, 0.5, 0.2966]], "relaxed_in": "r²SCAN+rVV10", "starting_structure": "a calculated one from the Alexandria database"}, "values": {"r²SCAN_gap_without_the_coupling_eV": 2.33, "r²SCAN_gap_with_the_coupling_eV": 2.26, "valence_top_at": "Γ", "conduction_bottom_at": "Γ", "valence_spin_splitting_meV": 0, "valence_spin_splitting_coefficient_α_eV_Å": 0, "conduction_spin_splitting_meV": 0, "conduction_spin_splitting_coefficient_α_eV_Å": 0}, "ground_state": {"method": "r²SCAN+rVV10", "program": "dft", "energy_above_hull_meV_per_atom": 16, "magnetic_order": "none"}, "notes_on_the_results": {"notes": ["Without the coupling, the valence edge at Γ has three levels within 348 meV. With it, the second pair of levels there lies 267 meV lower than the first, and the third 488 meV lower. The closest fit to one threefold level has a split-off energy of 263 meV. That doesn't count as a value, since levels so far apart may be unrelated, and fit by chance.", "Without the coupling, the conduction edge isn't a threefold level that lies clear of the other bands, so it gets no split-off energy."]}, "run_times": {"this_property": ["r²SCAN single point, 2 runs (8 atoms): 12 s (32 k-points) and 28 s (140 k-points) on 4 vCPUs (Intel Xeon).", "r²SCAN single point with band energies, 2 runs (8 atoms, 32 k-points): 17 s (bands at 21 k-points) and 27 s (bands at 96 k-points) on 4 vCPUs (Intel Xeon).", "r²SCAN+SOC single point with band energies (8 atoms, 32 k-points, with a search for the band edges over many further k-points): 8 s on 16 vCPUs (Intel Xeon).", "Together these used 7.7 vCPU-minutes."]}}